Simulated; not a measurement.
{"formula": "Ca5N2S2", "space_group": "C2/m", "property": "phonon spectrum", "method": {"name": "harmonic phonons by finite displacements in r²SCAN", "program": "The DFT code for the forces and phonopy 4.13 for the interpolation, with our own scripts for the force constants and sums", "known_error": "In our tests of r²SCAN on insulators without moments, the highest optical frequency at Γ, without any longitudinal shift, was typically 1.3% from the measured one (91 crystals) and the entropy at 298 K 1.2% (62), with nine in ten within about 6 and 4%, but one soft polar mode was 30% too low."}, "notes": ["The force constants are from frozen waves at 6 distinct wavevectors, on a superlattice that is at least 9 Å across.", "The LO–TO splitting is from Born charges and ε∞ found by perturbation theory with r²SCAN.", "The optical frequencies at Γ are without the shift of the longitudinal modes.", "On a superlattice under 10 Å across the displacements may be off by 5% or more, since it has few of the long waves on which they rest.", "The sums over the modes are given whether or not the crystal survives to each temperature, and leave out anharmonicity and thermal expansion.", "An instability between the calculated wavevectors could be missed, as could a weak one to a uniform strain.", "The Debye temperature is that of a Debye spectrum with the same mean frequency, and can lie far from the usual one, which rests on the sound waves.", "The dispersion's lines are in the reciprocal axes of the conventional cell, and run from Γ up to the wave that doubles the primitive cell. A point with * is interpolated, which is least sure for the lowest branches, and can make a real mode imaginary. At ζ = 0 the longitudinal modes have their shift for that direction. On a superlattice under 10 Å across, a low mode with * can be off by half or more, as one was in our test of HfVGe.", "Wavevectors q are in the reciprocal axes of the conventional cell.", "The remaining notes are on the crystal's structure and ground state.", "The gap in r²SCAN is typically 20 to 30% too narrow, by our tests."], "values": {"has_imaginary_modes": false, "highest_frequency_cm-1": 500, "optical_frequencies_at_gamma_cm-1": [102, 133, 149, 160, 168, 169, 190, 198, 204, 204, 225, 229, 239, 244, 255, 258, 284, 304, 309, 344, 378, 381, 400, 424], "highest_longitudinal_frequency_at_gamma_cm-1": 498, "frequencies_at_zone_boundary_cm-1": {"q = (1, 0, 1/2)": [64, 92, 97, 115, 115, 137, 147, 148, 184, 187, 195, 211, 212, 219, 230, 234, 244, 265, 266, 274, 290, 330, 374, 375, 385, 454, 458], "q = (1/2, 1/2, 0)": [78, 106, 132, 135, 141, 149, 153, 162, 177, 191, 202, 204, 224, 226, 228, 232, 254, 270, 272, 289, 297, 311, 345, 383, 405, 455, 483], "q = (1/2, 1/2, 1/2)": [81, 91, 127, 128, 138, 147, 160, 172, 177, 181, 195, 204, 219, 225, 240, 248, 251, 258, 283, 293, 295, 307, 333, 400, 407, 464, 465], "q = (0, 0, 1/2)": [86, 101, 103, 108, 116, 152, 153, 165, 168, 187, 188, 193, 216, 219, 234, 234, 258, 259, 267, 281, 294, 329, 335, 376, 382, 427, 500], "q = (1, 0, 0)": [89, 105, 108, 113, 127, 144, 157, 158, 176, 180, 185, 206, 213, 216, 219, 236, 242, 253, 267, 274, 283, 375, 383, 384, 404, 409, 426]}, "dispersion_cm-1": {"(ζ, 0, 0)": {"ζ = 0": [0, 0, 0, 107, 133, 149, 161, 167, 169, 192, 198, 204, 206, 225, 229, 244, 255, 258, 274, 301, 304, 344, 378, 381, 387, 424, 445], "ζ = 1/2*": [56, 67, 92, 109, 123, 143, 159, 166, 168, 188, 189, 199, 216, 220, 224, 240, 253, 264, 267, 278, 297, 359, 376, 382, 397, 422, 435], "ζ = 1": [89, 105, 108, 113, 127, 144, 157, 158, 176, 180, 185, 206, 213, 216, 219, 236, 242, 253, 267, 274, 283, 375, 383, 384, 404, 409, 426]}, "(0, ζ, 0)": {"ζ = 0": [0, 0, 0, 102, 133, 149, 160, 169, 170, 190, 198, 204, 207, 225, 229, 239, 255, 258, 270, 284, 304, 309, 344, 378, 400, 424, 498], "ζ = 1/2*": [79, 116, 125, 131, 132, 150, 154, 178, 184, 186, 199, 205, 211, 225, 235, 240, 249, 250, 282, 294, 295, 314, 346, 381, 405, 456, 482], "ζ = 1": [89, 105, 108, 113, 127, 144, 157, 158, 176, 180, 185, 206, 213, 216, 219, 236, 242, 253, 267, 274, 283, 375, 383, 384, 404, 409, 426]}, "(0, 0, ζ)": {"ζ = 0": [0, 0, 0, 122, 133, 149, 160, 167, 169, 198, 204, 204, 211, 225, 229, 244, 255, 258, 280, 289, 304, 312, 344, 378, 381, 424, 494], "ζ = 1/4*": [50, 56, 76, 125, 127, 141, 157, 165, 178, 188, 192, 203, 214, 227, 230, 240, 245, 262, 280, 284, 296, 323, 341, 377, 381, 424, 498], "ζ = 1/2": [86, 101, 103, 108, 116, 152, 153, 165, 168, 187, 188, 193, 216, 219, 234, 234, 258, 259, 267, 281, 294, 329, 335, 376, 382, 427, 500]}}, "density_of_states": {"bin_width_cm-1": 25, "percent_of_modes": [0, 1, 2, 4, 6, 9, 9, 10, 10, 10, 9, 8, 3, 4, 1, 4, 4, 3, 3, 1]}, "mean_frequency_cm-1": 237, "mean_frequency_by_element_cm-1": {"Ca": 197, "N": 362, "S": 213}, "debye_temperature_of_the_mean_frequency_K": 455, "widest_gap_cm-1": 0, "zero_point_energy_meV_per_atom": 44.1, "vibrational_free_energy_meV_per_atom": {"50 K": 44, "100 K": 42, "200 K": 29, "298 K": 7, "600 K": -102, "1000 K": -304}, "vibrational_entropy_J_per_K_mol_atoms": {"50 K": 1.5, "100 K": 6.6, "200 K": 17.5, "298 K": 25.8, "600 K": 42.1, "1000 K": 54.6}, "isochoric_heat_capacity_J_per_K_mol_atoms": {"50 K": 3.8, "100 K": 11.5, "200 K": 19.4, "298 K": 22.1, "600 K": 24.2, "1000 K": 24.7}, "isochoric_specific_heat_at_298_K_J_per_g_K": 0.679, "mean_on_site_force_constant_N_per_m": {"Ca": 107, "N": 115, "S": 93}, "rms_displacement_along_one_axis_at_298_K_Å": {"Ca": 0.096, "N": 0.092, "S": 0.092}, "rms_displacement_along_one_axis_at_0_K_Å": {"Ca": 0.051, "N": 0.062, "S": 0.053}, "rms_displacement_by_axis_at_298_K_Å": {"Ca": {"a": 0.093, "b": 0.092, "c": 0.098}, "N": {"a": 0.096, "b": 0.084, "c": 0.096}, "S": {"a": 0.087, "b": 0.09, "c": 0.103}}}, "structure": {"cell": {"a": 13.064, "b": 4.607, "c": 7.53, "beta": 124.93}, "sites": [["Ca", "2a", 0, 0, 0], ["Ca", "4i", 0.1191, 0, 0.7338], ["Ca", "4i", 0.3518, 0, 0.6208], ["N", "4i", 0.1126, 0, 0.4173], ["S", "4i", 0.3768, 0, 0.0327]], "relaxed_in": "r²SCAN", "starting_structure": "a calculated one from the Alexandria database"}, "ground_state": {"method": "r²SCAN", "program": "dft", "energy_above_hull_meV_per_atom": 63, "magnetic_order": "none"}, "notes_on_the_results": {"notes": ["The zone's boundary is listed only where a wave doubles the cell. The softest mode there has 88% of its kinetic energy on Ca. Ca moves furthest.", "The spectrum has no gap wider than 6 cm⁻¹."]}, "run_times": {"this_property": ["r²SCAN single point, 21 runs (9 atoms, 128 k-points): 11 to 30 s each on 4 vCPUs, summing to 6.0 min.", "r²SCAN single point, 60 runs (18 atoms, 64 k-points): 8 to 17 s each on 16 vCPUs (AMD EPYC), summing to 12 min.", "r²SCAN DFPT permittivity and Born charges with their ground state (9 atoms, 72 k-points, further k-points of its own for the field's response): 19 s on 16 vCPUs (AMD EPYC).", "phonopy, phonon spectrum and thermal properties from given force constants (9 atoms): 4 s on 4 vCPUs (Intel Xeon).", "phonopy, phonon density of states from given force constants (9 atoms): 2 s on 4 vCPUs (Intel Xeon).", "phonopy, phonon dispersion from given force constants (9 atoms): 1 s on 4 vCPUs (Intel Xeon).", "Together these used 3.8 vCPU-hours."]}}